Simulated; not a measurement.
{"step": "CH2NH2* → CH2NH* + H*", "face": "Ir(111)", "about": "Part of a network of reactions for the thermal atomic layer deposition of Ir on itself. The slab was cut from the crystal at rev-vdW-DF2's lattice (a = 3.859 Å), and is 11.1 Å thick, with its lowest 67% of atoms held. In rev-vdW-DF2's tests of this slab with Cl, CO and an adatom, a finer k-mesh than the energies' moved an energy of adsorption by up to 0.02 eV (1.0%), a wider cell (where the site was the same) by 0.05 eV (2.3%), and more held layers by 0.06 eV (2.9%), where the percentages are of those energies' mean size.", "method": "Plane-wave PAW DFT in our DFT code. rev-vdW-DF2 made the structures and vibrations, from starts that learned potentials proposed, and r²SCAN+rVV10, optB88-vdW and RPBE are single points on those structures. optB88-vdW is close kin to rev-vdW-DF2, so their agreement shows little, and RPBE has no dispersion, so it binds large fragments too weakly. A star marks what is adsorbed. Each fragment is alone in its cell on a clean face, where a film that grows is crowded and rough. Energies are electronic, with no zero-point energy unless they say so. The slab is Ir96, with its lowest 64 atoms held, in a cell of 1.03 nm² by 27.5 Å, with a dipole correction. Its k-mesh is 2×2 shifted for structures and 3×3 shifted for energies, which are extrapolated from a Gaussian smearing of 0.2 eV. Each energy had a search for lower electronic states. rev-vdW-DF2's also tested for a magnet, and the other methods have spin only where it found one. Wavenumbers are with the slab held still, so by the reduced mass the stretch of a bond to one of its atoms is too low, by up to about half where that atom is much the lighter. Reactants and products are each at their lowest found, and apart, from runs that aren't among those timed here. Atoms count as bonded within 1.22 times the sum of their covalent radii plus 0.1 Å, and hollows of different stacking aren't told apart.", "search": "The learned potential PET-MAD began 18 scans and 40 guesses with the bonds half made, and refined the lowest, which it also tried at 24 other places. Another learned potential climbed from 32 copies of the lowest tops. DFT tried 2 of the lowest paths, and a lower one may exist. Moves between sites and conformers are taken to be faster than the step. One calculator jumped between all these structures, which is the likely cause of any warning on its trajectory's energy.", "known_errors": ["Against 15 barriers of small molecules on Ru, Rh, Ir and NiAl, derived from measurements (three are those of functionals that match molecular beams, one of them RPBE), the mean absolute error was 0.41 eV (46% of the mean size) in rev-vdW-DF2, 0.50 (55%) in r²SCAN+rVV10, 0.35 (39%) in optB88-vdW and 0.16 (18%) in RPBE. On average rev-vdW-DF2 put the 7 from the gas 0.56 eV (77%) too low, the 5 splittings on the surface 0.29 eV (31%) too low and the 3 recombinations 0.28 eV (22%) too high. In rev-vdW-DF2, 29 differences between them of over 0.2 eV (0.87 on average) were 58% off, and 86% had the right sign. So rev-vdW-DF2 missed our pass mark (0.2 eV and 25%, with differences under 50% off and 85% right in sign). RPBE met it. Trends between faces are barely tested. No measured case had a halogen, a precursor or a large ligand, or was on Mo or a silicide.", "A random 162 steps were searched again on PET-MAD alone, about three times as hard and from another seed. In rev-vdW-DF2 its top was over 0.1 eV lower (about 14% of a typical barrier) in 24, and that much higher in 11. Only 10 of the lower ones were converged saddles that lead to the products, and those were at most 0.5 eV lower.", "As a test of the program alone, VASP made r²SCAN+rVV10 single points on the same structures for 1099 steps of smaller fragments without spin. Its barriers differed from our DFT code's by a mean 0.004 eV (0.6% of their mean size), and by at most 0.03."], "outcome": "The top is a saddle that was converged on DFT's forces, with a negative curvature along its mode. DFT relaxations from its two sides gave the structures before and after it. Those could stop at 0.05 eV/Å, so either may be a shelf and no true minimum.", "top_above_the_reactants_eV": {"rev-vdW-DF2": 1.26, "r²SCAN+rVV10": 1.35, "optB88-vdW": 1.29, "RPBE": 1.33, "range": "0.09 eV, 7% of their mean size (0.09 eV without RPBE)"}, "reaction_energy_eV": {"rev-vdW-DF2": 0.15, "r²SCAN+rVV10": 0.11, "optB88-vdW": 0.19, "RPBE": 0.27, "range": "0.16 eV, 89% of their mean size (0.08 eV without RPBE)", "signs": "agree"}, "rates": {"about": "By transition-state theory, at kT/h over the highest in free energy of the top and the two sides, with no tunnelling, diffusion or count of equivalent paths. Where two fragments meet, a constant is per site, and is to be multiplied by both coverages. The adsorbate's atoms vibrate harmonically on a rigid slab, with imaginary modes and those under 50 cm⁻¹ raised to that, which understates the entropy of what is loosely bound.", "°C": [200, 300, 400], "forward": {"rev-vdW-DF2_zero_point_change_to_the_top_eV": -0.24, "rev-vdW-DF2_prefactor_over_the_top_at_300_°C_per_s": "6.3e+12", "log10_rate_constant_per_s": {"rev-vdW-DF2": [1.9, 3.9, 5.3], "r²SCAN+rVV10": [0.9, 3.1, 4.6], "optB88-vdW": [1.6, 3.6, 5.1], "RPBE": [1.2, 3.3, 4.7], "range": [1.0, 0.8, 0.7], "range_without_RPBE": [1.0, 0.8, 0.7]}}, "backward": {"rev-vdW-DF2_zero_point_change_to_the_top_eV": -0.09, "rev-vdW-DF2_prefactor_over_the_top_at_300_°C_per_s": "1.1e+13", "log10_rate_constant_per_s": {"rev-vdW-DF2": [2.2, 4.1, 5.5], "r²SCAN+rVV10": [0.7, 2.9, 4.5], "optB88-vdW": [2.3, 4.2, 5.5], "RPBE": [2.6, 4.5, 5.8], "range": [1.9, 1.6, 1.3], "range_without_RPBE": [1.6, 1.3, 1.0]}}}, "in_rev-vdW-DF2": {"apart": {"CH2NH2*": "C to 1 Ir; N to 1 Ir", "CH2NH*": "C to 1 Ir; N to 2 Ir", "H*": "H to 1 Ir"}, "along_the_path": {"before": {"eV_against_the_top_on_the_structures_mesh": -1.25, "parting_N4–H5_Å": 1.02, "bonded": "C to 1 Ir; N to 1 Ir"}, "top": {"eV_against_the_top_on_the_structures_mesh": 0.0, "parting_N4–H5_Å": 1.61, "bonded": "C to 1 Ir; N to 1 Ir; H to 1 Ir"}, "after": {"eV_against_the_top_on_the_structures_mesh": -1.09, "parting_N4–H5_Å": 3.57, "bonded": "C to 1 Ir; N to 2 Ir; H to 1 Ir"}}, "at_the_top": {"bonds_to_the_slab_Å": {"C1–Ir(s)": [2.11], "N4–Ir(s)": [2.03], "H5–Ir(s)": [1.7]}, "own_bonds_Å": {"C1–H2": 1.1, "C1–H3": 1.1, "C1–N4": 1.45, "N4–H6": 1.03}, "bader_charge_e": -0.16, "bader_charges_e": {"C1": 0.21, "H2": 0.04, "H3": 0.03, "N4": -0.92, "H5": 0.11, "H6": 0.38}, "work_function_eV": {"clean": 5.75, "with_it": 5.1}, "d_band_centre_of_the_bonded_atoms_when_clean_eV": -2.13, "largest_move_of_a_slab_atom_Å": 0.12, "wavenumbers_cm-1": "926i 171 228 313 437 502 609 651 764 981 1034 1099 1185 1344 1393 2906 2965 3335", "structure_Å": "C1 0.00 0.00 2.10; H2 -0.34 -0.89 2.65; H3 0.93 0.39 2.54; N4 -1.02 1.02 2.01; H5 -2.23 0.05 1.58; H6 -1.09 1.69 2.78; Ir(s) 0.30 -0.61 0.10; Ir(s) -1.09 1.76 0.12; Ir(s) -2.53 -0.62 0.04"}}, "run_times": ["a search for a fragment's poses with the learned potential PET-MAD (102 atoms): 200 s on 16 vCPUs (AMD EPYC).", "a search for a step's saddles with the learned potential PET-MAD (102 atoms): 1,360 s on 16 vCPUs (AMD EPYC).", "rev-vdW-DF2 search for a saddle and its ends in our DFT code, with the learned potential PET-MAD choosing the steps (102 atoms): 1,249 s on 16 vCPUs (AMD EPYC).", "rev-vdW-DF2 relaxation of a slab in our DFT code (96 atoms): 58 s on 16 vCPUs (AMD EPYC).", "rev-vdW-DF2 single point on a slab in our DFT code, with a search for lower electronic states, 3 runs (96 to 102 atoms): 30 to 561 s each on 16 vCPUs (AMD EPYC).", "r²SCAN+rVV10 single point on a slab in our DFT code, with a search for lower electronic states, 2 runs (96 to 102 atoms): 206 to 350 s each on 16 vCPUs (AMD EPYC, Intel Xeon).", "optB88-vdW single point on a slab in our DFT code, with a search for lower electronic states, 2 runs (96 to 102 atoms): 52 to 120 s each on 16 vCPUs (AMD EPYC).", "RPBE single point on a slab in our DFT code, with a search for lower electronic states, 2 runs (96 to 102 atoms): 39 to 68 s each on 16 vCPUs (AMD EPYC).", "searches for saddles and their ends with a learned potential, and not DFT (102 atoms): 14 s on one shared H100.", "rev-vdW-DF2 force constants of an adsorbate by finite differences in our DFT code (102 atoms): 1,154 s on 16 vCPUs (AMD EPYC)."]}